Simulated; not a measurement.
{"formula": "NaSrAuSe2", "space_group": "P2/c", "property": "relaxed structure and formation energy", "method": {"name": "r²SCAN+rVV10", "program": "dft"}, "notes": ["A learned potential took the relaxation's first steps, and DFT finished it. No distortion of lower symmetry was looked for, except any that an order of spins or orbitals brings, so the crystal may be unstable against one.", "The values with spin–orbit coupling rest on a further run, with no atom moved. All the others leave it out.", "The hull is built from a list of measured and predicted phases of these elements, in the same method. Most of those were relaxed by a learned potential and then loosely by DFT, which in a few left the potential's cell as it was.", "In our tests the cohesive energies of 22 transition metals missed by 0.4 eV per atom on average, and a compound carries its elements' errors in proportion.", "The formation energy is relative to bcc Na, fcc Sr (ferromagnetic in r²SCAN+rVV10, unlike the real metal; the moments lower that metal by about 8 meV per Sr atom), fcc Au and trigonal Se.", "Our list of phases has no other structure of this formula, so none was compared.", "The gap in r²SCAN+rVV10 is typically 20 to 30% too narrow, by our tests.", "With spin–orbit coupling a gap in r²SCAN+rVV10 is usually too narrow, so it needn't be nearer the real one than the gap without."], "structure": {"cell": {"a": 7.238, "b": 4.809, "c": 7.946, "beta": 103.19}, "sites": [["Na", "2e", 0, 0.4721, 0.25], ["Sr", "2f", 0.5, 0.7992, 0.25], ["Au", "2a", 0, 0, 0], ["Se", "4g", 0.2807, 0.2903, 0.0393]], "relaxed_in": "r²SCAN+rVV10", "before_relaxation": {"source": "a calculated one from the Alexandria database", "space_group": "P2/c", "cell": {"a": 7.295, "b": 4.897, "c": 8.114, "beta": 103.22}, "sites": [["Na", "2e", 0, 0.4731, 0.25], ["Sr", "2f", 0.5, 0.8015, 0.25], ["Au", "2a", 0, 0, 0], ["Se", "4g", 0.2832, 0.2866, 0.0389]]}}, "values": {"formation_energy_eV_per_atom": -1.342, "energy_above_hull_meV_per_atom": 30, "cohesive_energy_eV_per_atom": 3.8, "band_gap_eV": 2.45, "gap_is_direct": false, "least_direct_gap_eV": 2.82, "density_g_per_cm3": 5.74, "volume_Å3_per_atom": 26.93, "magnetic_order": "none", "formation_energy_with_spin_orbit_eV_per_atom": -1.332, "band_gap_with_spin_orbit_eV": 2.31, "least_direct_gap_with_spin_orbit_eV": 2.66, "dimensions_of_bonding": 3, "is_polar": false, "nearest_neighbours_Å": {"Au–Se": 2.43, "Na–Se": 2.93, "Sr–Se": 3.11}, "neighbours": {"Na": "4 Se (2 at 2.93 and 2 at 3.04 Å) and 2 Au at 3.02 Å [NaSe₄, with angles of 96, 134 and 147°]", "Sr": "6 Se (4 at 3.11 and 2 at 3.18 Å) [SrSe₆ octahedron, angles 77 to 103°]", "Au": "2 Se at 2.43 Å (180° apart) and 2 Na at 3.02 Å", "Se": "1 Au at 2.43 Å, 2 Na at 2.93 and 3.04 Å and 3 Sr (2 at 3.11 and 1 at 3.18 Å)"}, "shortest_distances_of_other_pairs_Å": {"Sr–Au": 3.83, "Na–Sr": 3.95, "Au–Au": 3.97, "Na–Na": 3.98}, "lowest_mixture_of_other_formulas": [{"formula": "SrSe", "space_group": "Fm-3m", "share_of_atoms": 0.4, "formation_energy_eV_per_atom": -2.388, "structure_is_from": "the Materials Project"}, {"formula": "Na3AuSe2", "space_group": "R-3c", "share_of_atoms": 0.3, "formation_energy_eV_per_atom": -0.998, "structure_is_by_analogy": true}, {"formula": "NaAuSe2", "space_group": "P2_1/c", "share_of_atoms": 0.2, "formation_energy_eV_per_atom": -0.586, "structure_is_from": "the Materials Project"}, {"formula": "Au", "share_of_atoms": 0.1}], "energy_above_that_mixture_meV_per_atom": 30}, "notes_on_the_results": {"notes": ["Through its 4 Se, Na shares edges with 2 Na and 2 Sr, and corners with 8 Sr. Through its 6 Se, Sr shares edges with 2 Na and 6 Sr, and corners with 8 Na. That count leaves out Au.", "No moments survive from a start with parallel spins.", "The band gap is indirect, from the zone-boundary point k = (0.5, 0, 0) to Γ. The least direct gap lies at the zone-boundary point k = (0.5, 0, 0). Here k is in the reciprocal axes of the conventional cell."], "on_the_method": {"known_error": "On compounds with a large volume per atom in our tests, it missed measured formation enthalpies by 0.06 eV per atom and volumes by 1.7% on average. Its competing phases and elements may have used any of our builds. Put on one zero, their energies agreed within 0.13 meV per atom in nine of ten, but about one magnetic run in fifty ended in another state."}}, "run_times": {"relaxation_and_ground_state": ["The learned potential PET-MAD, first guess at the structure, which DFT may not use (10 atoms): 12 s on 4 vCPUs (Intel Xeon).", "r²SCAN+rVV10 single point, 2 runs (10 atoms): 9 s (24 k-points) and 24 s (36 k-points, spin-polarised) on 4 vCPUs (Intel Xeon).", "r²SCAN+rVV10 single point (10 atoms, 150 k-points): 10 s on 16 vCPUs (Intel Xeon).", "r²SCAN+rVV10 relaxation (10 atoms, 36 k-points, 5 steps): 4 s on 16 vCPUs (AMD EPYC).", "r²SCAN+rVV10 single point with band energies, 2 runs (10 atoms, 36 k-points): 8 s (bands at 47 k-points) and 14 s (bands at 101 k-points) on 16 vCPUs (Intel Xeon).", "r²SCAN+rVV10 single point with band energies (10 atoms, 36 k-points, bands at 20 k-points): 18 s on 4 vCPUs (Intel Xeon).", "r²SCAN+rVV10+SOC single point with band energies, 2 runs (10 atoms, 24 k-points): 6 s (bands at 13 k-points) and 6 s (with a search for the band edges over many further k-points) on 16 vCPUs (AMD EPYC).", "Together these used 17 vCPU-minutes."]}}